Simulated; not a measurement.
{"molecule": "Cr(C6H6)", "what": "How (benzene)chromium ionises, takes up an electron and breaks into ions, in the gas", "formula": "C6H6Cr", "ligands": {"C6H6": "benzene"}, "about": "Each species is calculated as one molecule in vacuum, in its lowest form found. Molecules are chosen to fill series, and some have never been made.", "series": ["The ions of M(C6H6), in the gas", "The ions of CrL (L neutral), in the gas", "The ions of Cr(C6H6)(CO)ₙ, in the gas", "Ions by the loss of C6H6 from M(C6H6), in the gas", "Ions by the loss of L from CrL (L neutral), in the gas", "Ions by the loss of C6H6 from Cr(C6H6)(CO)ₙ, in the gas"], "method": {"program": "PySCF 2.15.1, with density fitting. Our own code converges most of its orbitals, by direct minimisation, moves the atoms, and does some of its sums in a faster order.", "structures": "Relaxed in ωB97X-D3(BJ) and def2-TZVP (def2-SVP on C and H past 12 atoms), with core potentials beyond Kr, and with diffuse s and p functions for an anion. Differences of its forces gave the harmonic vibrations. Hirshfeld's charges and spins rest on spherical, spin-restricted Hartree–Fock atoms in their ground configurations, with fractional fillings.", "search": "A neutral's shapes, conformers and spins were searched with the learned potential OrbMol-v2, and then with DFT. Each ion was relaxed in its likely spins, first in def2-SVP, from the neutral's structure, from forms that the potential proposed and, with up to 8 atoms, from stretched and bent ones. It's the lowest form that any start reached, even if its bonds changed. Other isomers weren't searched for, and may lie lower. For Cr(C6H6)⁻, a low form with other bonds that the search had passed over was then tried in ωB97M-V. Whatever its spin, such a further form is given only if, with the shared terms, it's over 0.05 eV below the first in ωB97M-V, and below it in another functional too.", "energies": "Differences of single points on those structures, with all electrons and scalar relativity (X2C), in x2c-TZVPPall with diffuse s, p and d functions (on H, x2c-TZVPall with a diffuse s). Each electronic state is the lowest found in ωB97X-D3(BJ), and the other methods start from it. Open shells are unrestricted, and so is a singlet where that was found to lower it. The main method is ωB97M-V, whose VV10 term is added after convergence, and B2GP-PLYP is a double hybrid. Each species has the spin that is lowest in ωB97M-V, unless all three other functionals put another lower. PBE0, and r²SCAN more so, tend to spread a hole or an extra electron too widely, which makes such ions too stable. An anion counts only if it holds its electron, in ωB97M-V and at its own structure, since the energy of one that doesn't depends on the basis.", "CCSD(T)": "On BHandHLYP's determinant of the same state, in x2c-QZVPPall with diffuse s to f functions (on H, x2c-TZVPPall with diffuse s and p). The empty orbitals are cut to the natural ones with fillings over about 10⁻⁴, and MP2 adds the rest. The valence is correlated, with the outer core of groups 1 to 12 and the filled d shell of groups 13 and 14. It isn't extrapolated to a complete basis.", "shared_terms": "Every method's value includes the same spin–orbit shift, from two-component X2C with Boettger's screening, in a split-valence basis, with 30% exact and 70% non-collinear Slater exchange, whose spin part is scaled where a transition metal's spin would otherwise change. In tests that scaling itself lowered a state by up to 0.14 eV (2% of an ionisation energy), and which states had it isn't recorded. The shift can also miss much of a degenerate level's lowering, which matters most in small radicals of heavy metals. Adiabatic values and thresholds are for 0 K, with the same unscaled zero-point energies. Vertical ones have none. An affinity is positive where the anion lies below the neutral.", "neutrals_whose_search_was_refined_in_PBE0-D3(BJ)_in_dft": ["Cr(C6H6)", "C6H6"]}, "checks_against_measurements": ["On 24 measured vertical ionisation energies of transition metals' compounds (d⁰ and d¹⁰ halides and oxides, metallocenes and two carbonyls), ωB97M-V is off by a mean of 0.22 eV (2.3%), which passes the limit of 5% that was set beforehand, as do its trends. It had no case like this one, so this counts as unchecked.", "On 23 measured adiabatic ionisation energies of transition metals' compounds (small oxides, carbonyls, Cp compounds and three monofluorides), ωB97M-V is off by a mean of 0.22 eV (2.9%), which passes the limit of 5% that was set beforehand, as do its trends. It had no case like this one, so this counts as unchecked.", "On 36 measured adiabatic electron affinities of transition metals' compounds (mostly oxides and carbonyls, with only two halides), ωB97M-V is off by a mean of 0.20 eV (9.8%), which passes the limit of 12% that was set beforehand, as do its trends. It had no case like this one, so this counts as unchecked.", "On 14 measured vertical detachment energies (two thirds of them of metal halides' closed-shell anions), ωB97M-V is off by a mean of 0.13 eV (2.7%), but that is too few to judge. It gave no value for 1 more. Its mean signed error is -2.0%, and its largest is 0.22 eV. Its differences between related molecules are 17% off, and 5 of the 5 that are clearly not zero have the right sign. The other methods' mean errors are PBE0-D3(BJ) 11.1% on 14, r²SCAN-D4 15.0% on 14, B2GP-PLYP-D3(BJ) 5.4% on 14, CCSD(T) 1.2% on 14.", "On 16 measured thresholds of dissociative ionisation (of halomethanes, three hydrides and three carbonyls), ωB97M-V is off by a mean of 0.25 eV (2.1%), which passes the limit of 3% that was set beforehand, as do its trends. It had no case like this one, so this counts as unchecked.", "Vertical affinities and the other thresholds have no check of their own."], "check_of_the_search": "120 of these molecules, of up to 25 atoms, were drawn at random and calculated again from other starts, with twice the search. Of 63 main-group ones, 59 kept their ionisation energies and adiabatic affinity within 0.05 eV (about 0.5% of an ionisation energy), and in 1 a value changed by over 0.2 eV or only one search found the ion. Of 57 with a transition metal, 54 kept their ionisation energies and adiabatic affinity within 0.05 eV (about 0.5% of an ionisation energy), and in none a value changed by over 0.2 eV or only one search found the ion.", "check_in_a_second_code": "Psi4 1.11 repeated ωB97M-V's single points for 56 small molecules drawn at random, from its own first guess and with no search for the electronic state. Of 99 adiabatic ionisation energies and affinities, 88 agree within 0.02 eV (about 0.2% of an ionisation energy, or 1% of an affinity), and 9 differ by over 0.1 eV. In 8 of those Psi4's total energies are the higher, as they would be if it stopped in a higher state. The median difference is 0.3 meV. ", "doubts": ["Some of these results are doubtful; see the notes after them."], "ionisation": {"vertical_ionisation_energy": {"eV": {"ωB97M-V": 5.23, "PBE0-D3(BJ)": 5.51, "r²SCAN-D4": 5.83, "B2GP-PLYP-D3(BJ)": 5.3, "CCSD(T)": 5.41}, "agreement": "They agree on its sign, and span 0.60 eV (11% of ωB97M-V's).", "of_which_eV": {"spin–orbit": 0.0}}, "adiabatic_ionisation_energy": {"eV": {"ωB97M-V": 5.02, "PBE0-D3(BJ)": 5.36, "r²SCAN-D4": 5.57, "B2GP-PLYP-D3(BJ)": 5.19, "CCSD(T)": 5.18}, "agreement": "They agree on its sign, and span 0.55 eV (11% of ωB97M-V's).", "of_which_eV": {"zero-point": 0.01, "spin–orbit": 0.0}}, "the_ion's_relaxation_from_the_neutral's_structure_in_ωB97M-V_eV": -0.23, "the_orbital_that_is_emptied_in_ωB97M-V": {"percent_on": {"Cr 4s": 92}, "rms_radius_Å": 2.0, "without_that_electron_it_is_a": "sextet"}}, "attachment": {"vertical_electron_affinity": {"eV": {"ωB97M-V": 0.01, "PBE0-D3(BJ)": -0.08, "r²SCAN-D4": -0.06, "B2GP-PLYP-D3(BJ)": -0.11, "CCSD(T)": 0.06}, "agreement": "They disagree on its sign, and span 0.17 eV.", "of_which_eV": {"spin–orbit": 0.0}}, "adiabatic_electron_affinity": {"the_ion_is": "loosely held pieces", "eV": {"ωB97M-V": 0.63, "PBE0-D3(BJ)": 0.26, "r²SCAN-D4": 0.18, "B2GP-PLYP-D3(BJ)": 0.33, "CCSD(T)": 0.47}, "agreement": "They agree on its sign, and span 0.45 eV (71% of ωB97M-V's).", "of_which_eV": {"zero-point": 0.02, "spin–orbit": 0.0}}, "anion's_vertical_detachment_energy": {"the_ion_is": "loosely held pieces", "eV": {"ωB97M-V": 0.73, "PBE0-D3(BJ)": 0.44, "r²SCAN-D4": 0.42, "B2GP-PLYP-D3(BJ)": 0.58, "CCSD(T)": 0.75}, "agreement": "They agree on its sign, and span 0.33 eV (45% of ωB97M-V's).", "of_which_eV": {"spin–orbit": 0.0}}, "the_ion's_relaxation_from_the_neutral's_structure_in_ωB97M-V_eV": -0.59, "the_extra_electron's_orbital_in_the_relaxed_anion_in_ωB97M-V": {"percent_on": {"Cr 4s": 95, "beyond the free atoms' filled and partly filled shells": 5}, "rms_radius_Å": 2.8, "without_that_electron_it_is_a": "septet"}, "notes": ["Cr(C6H6)⁻ has 6 stretched or broken Cr–C bonds (4.41, 4.43, 5.73, 5.76, 6.81, 6.83 Å). Without the long bonds, its pieces are Cr (Hirshfeld charge -0.88) and C6H6 (Hirshfeld charge -0.12).", "A spectrum is unlikely to show the adiabatic value, since that form is so unlike the neutral, and a barrier may lie between them.", "In the search's def2-SVP, the lowest form with the neutral's bonds is a sextet 0.3 eV higher, which may not be a minimum."]}, "breaking": {"a_threshold_is": "The least energy that an electron has to bring, for two parts at rest in their lowest forms. An ion can appear later than that, since no barrier or rate of breaking is calculated, and attachment happens only at the molecule's resonances, which aren't calculated either. A negative threshold means that the step gives out energy. To break a bond into neutrals or an ion pair, an electron usually has to excite the molecule first, which can take several eV more than the energy given. Only the breaks that are listed were calculated, and another, such as one within a ligand or the loss of H2 or HX, may need less.", "breaks": [{"parts": [{"species": "Cr", "name": "chromium atom", "spins": {"Cr": "septet", "Cr⁺": "sextet", "Cr⁻": "sextet"}, "in_ωB97M-V_eV": {"adiabatic ionisation energy": 6.77, "adiabatic electron affinity": 0.56}}, {"species": "C6H6", "name": "benzene", "spins": {"C6H6": "singlet", "C6H6⁺": "doublet"}, "in_ωB97M-V_eV": {"adiabatic ionisation energy": 9.08}, "notes": ["No form of C6H6⁻ was found that holds its electron and lies less than 1 eV above C6H6, in ωB97X-D3(BJ) and without zero-point energy."]}], "thresholds": [{"bond dissociation energy at 0 K": "Cr(C6H6) → Cr + C6H6", "eV": {"ωB97M-V": 0.06, "PBE0-D3(BJ)": 0.2, "r²SCAN-D4": 0.27, "B2GP-PLYP-D3(BJ)": 0.26, "CCSD(T)": 0.31}, "agreement": "They agree on its sign, and span 0.25 eV (417% of ωB97M-V's).", "of_which_eV": {"zero-point": -0.03, "spin–orbit": 0.0}}, {"dissociative ionisation": "e⁻ + Cr(C6H6) → Cr⁺ + C6H6 + 2 e⁻", "eV": {"ωB97M-V": 6.82, "PBE0-D3(BJ)": 7.26, "r²SCAN-D4": 7.63, "B2GP-PLYP-D3(BJ)": 7.02, "CCSD(T)": 7.09}, "agreement": "They agree on its sign, and span 0.81 eV (12% of ωB97M-V's).", "of_which_eV": {"zero-point": -0.03, "spin–orbit": 0.0}, "dissociation_energy_of_Cr(C6H6)⁺_into_these_in_ωB97M-V_eV": 1.8}, {"dissociative ionisation": "e⁻ + Cr(C6H6) → Cr + C6H6⁺ + 2 e⁻", "eV": {"ωB97M-V": 9.14, "PBE0-D3(BJ)": 9.26, "r²SCAN-D4": 9.28, "B2GP-PLYP-D3(BJ)": 9.4, "CCSD(T)": 9.54}, "agreement": "They agree on its sign, and span 0.40 eV (4% of ωB97M-V's).", "of_which_eV": {"zero-point": -0.1, "spin–orbit": 0.0}, "dissociation_energy_of_Cr(C6H6)⁺_into_these_in_ωB97M-V_eV": 4.12}, {"dissociative attachment": "e⁻ + Cr(C6H6) → Cr⁻ + C6H6", "eV": {"ωB97M-V": -0.51, "PBE0-D3(BJ)": -0.12, "r²SCAN-D4": -0.06, "B2GP-PLYP-D3(BJ)": -0.21, "CCSD(T)": -0.32}, "agreement": "They agree on its sign, and span 0.45 eV (88% of ωB97M-V's).", "of_which_eV": {"zero-point": -0.03, "spin–orbit": 0.0}, "dissociation_energy_of_Cr(C6H6)⁻_into_these_in_ωB97M-V_eV": 0.12}, {"ion pair": "e⁻ + Cr(C6H6) → Cr⁻ + C6H6⁺ + e⁻", "eV": {"ωB97M-V": 8.57, "PBE0-D3(BJ)": 8.94, "r²SCAN-D4": 8.96, "B2GP-PLYP-D3(BJ)": 8.93, "CCSD(T)": 8.91}, "agreement": "They agree on its sign, and span 0.39 eV (5% of ωB97M-V's).", "of_which_eV": {"zero-point": -0.1, "spin–orbit": 0.0}}]}], "notes": ["In ωB97M-V the lowest dissociative ionisation here is e⁻ + Cr(C6H6) → Cr⁺ + C6H6 + 2 e⁻, at 6.82 eV. It's the lowest in the other methods too."]}, "structures": [{"species": "Cr(C6H6)", "spin": "septet", "⟨S²⟩_in_ωB97M-V": 12.0, "spins_relaxed": ["quintet", "septet"], "electronic_energies_of_other_low_spins_over_this_one_eV": {"quintet": {"ωB97M-V": 0.25, "PBE0-D3(BJ)": 0.53, "r²SCAN-D4": 0.47, "B2GP-PLYP-D3(BJ)": 0.61}}, "in_ωB97X-D3(BJ)": {"parts": [{"part": "Cr", "count": 1, "Hirshfeld_charge_e": -0.18, "Hirshfeld_spin": 5.72}, {"part": "C6H6", "count": 1, "distances_Å": {"Cr–C": [2.827, 2.83, 2.83, 2.835, 2.835, 2.838]}, "Hirshfeld_charge_e": 0.18, "Hirshfeld_spin": 0.28}], "zero_point_energy_eV": 2.784, "atoms_Å": "Cr 0.000 0.000 0.000; C 0.632 -0.772 2.653; C 0.749 0.624 2.657; C 1.721 1.248 1.863; C 2.578 0.475 1.067; C 2.461 -0.921 1.064; C 1.489 -1.545 1.857; H -0.133 -1.258 3.264; H 0.076 1.228 3.271; H 1.805 2.338 1.858; H 3.331 0.962 0.443; H 3.123 -1.523 0.436; H 1.393 -2.634 1.849"}}, {"species": "Cr(C6H6)⁺", "spin": "sextet", "⟨S²⟩_in_ωB97M-V": 8.75, "spins_relaxed": ["doublet", "quartet", "sextet", "octet"], "starts_relaxed": {"by the learned potential": 46, "by DFT": 6}, "in_ωB97X-D3(BJ)": {"parts": [{"part": "Cr", "count": 1, "Hirshfeld_charge_e": 0.55, "Hirshfeld_spin": 4.76}, {"part": "C6H6", "count": 1, "distances_Å": {"Cr–C": [2.583, 2.583, 2.584, 2.584, 2.585, 2.585]}, "Hirshfeld_charge_e": 0.45, "Hirshfeld_spin": 0.24}], "zero_point_energy_eV": 2.799, "atoms_Å": "Cr 0.000 0.000 0.000; C 0.425 -0.748 2.435; C 0.549 0.656 2.437; C 1.533 1.277 1.642; C 2.392 0.495 0.844; C 2.268 -0.909 0.843; C 1.285 -1.530 1.638; H -0.323 -1.232 3.070; H -0.106 1.261 3.069; H 1.644 2.365 1.661; H 3.167 0.976 0.241; H 2.950 -1.517 0.241; H 1.201 -2.621 1.651"}}, {"species": "Cr(C6H6)⁻", "spin": "sextet", "⟨S²⟩_in_ωB97M-V": 8.77, "spins_relaxed": ["doublet", "quartet", "sextet", "octet"], "electronic_energies_of_other_low_spins_over_this_one_eV": {"quartet": {"ωB97M-V": 0.69, "PBE0-D3(BJ)": 0.65, "r²SCAN-D4": 0.48, "B2GP-PLYP-D3(BJ)": 0.83, "note": "This is a mixture of spins (⟨S²⟩ is 5.22 in ωB97M-V), so the pure quartet's gap may differ much."}, "octet": {"ωB97M-V": 1.07, "PBE0-D3(BJ)": 0.65, "r²SCAN-D4": 0.49, "B2GP-PLYP-D3(BJ)": 0.88}}, "starts_relaxed": {"by the learned potential": 46, "by DFT": 7}, "in_ωB97X-D3(BJ)": {"parts": [{"part": "Cr", "count": 1, "Hirshfeld_charge_e": -0.88, "Hirshfeld_spin": 5.0}, {"part": "C6H6", "count": 1, "distances_Å": {"Cr–C": [4.406, 4.426, 5.728, 5.759, 6.813, 6.826]}, "Hirshfeld_charge_e": -0.12, "Hirshfeld_spin": 0.01}], "zero_point_energy_eV": 2.76, "atoms_Å": "Cr 0.000 0.000 0.000; C 0.109 3.352 4.682; C 1.008 4.275 5.225; C 2.215 4.539 4.572; C 2.522 3.876 3.379; C 1.624 2.954 2.838; C 0.417 2.690 3.490; H -0.838 3.146 5.190; H 0.766 4.792 6.160; H 2.919 5.264 4.994; H 3.468 4.081 2.867; H 1.846 2.427 1.904; H -0.275 1.964 3.050"}}], "notes_on_the_results": {"doubts": ["ωB97M-V is 0.41 eV from CCSD(T) for e⁻ + Cr(C6H6) → Cr + C6H6⁺ + 2 e⁻, so the main value is unsure.", "In the reference determinant of B2GP-PLYP-D3(BJ), Cr(C6H6)⁻ at the neutral's structure is a mixture of spins (⟨S²⟩ is 9.49, against 8.75 for a pure sextet), which makes B2GP-PLYP-D3(BJ) less sure."]}, "run_times": ["ωB97X-D3(BJ) relaxations of a neutral species, with its vibrations, and its single points in four functionals and with spin–orbit coupling, and its ions at that structure, its Hartree–Fock orbitals and its dipole in small fields, in PySCF (13 atoms): 866 s on 8 vCPUs (Intel Xeon).", "CCSD(T) in a quadruple-zeta basis, in PySCF, 6 runs (13 atoms): 3,765 to 6,184 s each on 16 vCPUs (AMD EPYC, Intel Xeon).", "search over the ions' shapes, conformers and spins, with the learned potential OrbMol-v2, 2 runs (12 to 13 atoms): 37 to 87 s each on 4 vCPUs (AMD EPYC).", "ωB97X-D3(BJ) relaxations of a cation, with its vibrations, and its single points in four functionals and with spin–orbit coupling, in PySCF (13 atoms): 597 s on 8 vCPUs (Intel Xeon).", "ωB97X-D3(BJ) relaxations of an anion, with its vibrations, and its single points in four functionals and with spin–orbit coupling, in PySCF (13 atoms): 1,791 s on 8 vCPUs (AMD EPYC).", "ωB97X-D3(BJ) relaxations of an anion, with a single point in ωB97M-V, in PySCF (13 atoms): 73 s on 4 vCPUs (AMD EPYC).", "ωB97X-D3(BJ) relaxations of a neutral species, with its vibrations, and its single points in four functionals and with spin–orbit coupling, and its ions at that structure, its Hartree–Fock orbitals and its dipole in small fields, in PySCF, 2 runs (1 to 12 atoms): 39 to 692 s each on 4 vCPUs (AMD EPYC).", "CCSD(T) in a quadruple-zeta basis, in PySCF, 3 runs (1 atoms): 13 to 25 s each on 4 vCPUs (AMD EPYC).", "ωB97X-D3(BJ) relaxations of a cation, with its vibrations, and its single points in four functionals and with spin–orbit coupling, in PySCF, 2 runs (1 to 12 atoms): 21 to 923 s each on 4 vCPUs (AMD EPYC).", "ωB97X-D3(BJ) relaxations of an anion, with its vibrations, and its single points in four functionals and with spin–orbit coupling, in PySCF (1 atoms): 44 s on 4 vCPUs (AMD EPYC).", "CCSD(T) in a quadruple-zeta basis, in PySCF, 3 runs (12 atoms): 142 to 633 s each on 8 vCPUs (AMD EPYC, Intel Xeon).", "ωB97X-D3(BJ) relaxations of an anion, in PySCF (12 atoms): 112 s on 4 vCPUs (AMD EPYC)."]}